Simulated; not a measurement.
{"formula": "Na2Ba3PaS6", "space_group": "C2/m", "property": "effective masses", "method": {"name": "r²SCAN+rVV10 without spin–orbit coupling or phonons, as the bare bands' conductivity masses, averaged over each edge's carriers at 300 K", "program": "The DFT code and BoltzTraP2 26.3.1", "known_error": "We have no test on magnets or on bands as narrow as its holes', whose masses depend strongly on the functional, and whose real carriers often hop as small polarons."}, "notes": ["A carrier's mass is the harmonic mean over directions.", "The distance to the next band is the least at one k-point, among the states within 0.1 eV of the edge.", "A density-of-states mass is that of one band with both spins which would hold as many carriers.", "The moments are held in their order, which a real crystal may have lost at 300 K. Another order, even of nearly the same energy, can halve or double a heavy mass.", "Values are capped at 50 mₑ. A heavier mass is only rough, and the interpolation's noise can make it far too light.", "In reality an actinide's 5f bands are much changed by spin–orbit coupling and by correlation, which are left out, so the figures for any edge that is made of them are only a rough guide.", "Coordinates of k are in the reciprocal axes of the conventional cell.", "The remaining notes are on the crystal's structure and ground state.", "Few compounds of Pa have been made, so a missing competing phase is likelier than usual.", "A partly filled 5f shell has several states in r²SCAN, and a calculation can end in one that is up to 0.1 eV per atom above the lowest, with another gap and another ranking of the magnetic orders.", "r²SCAN puts the filled 5f levels of protactinium too high and the empty ones too low, so the real gap may be much wider than r²SCAN's.", "With spin–orbit coupling a gap in r²SCAN+rVV10 is usually too narrow, so it needn't be nearer the real one than the gap without.", "r²SCAN+rVV10 can choose the wrong magnetic order, or give one to a crystal that really has none."], "caution": "Some of these results are doubtful; see the notes after them.", "structure": {"cell": {"a": 7.455, "b": 12.897, "c": 7.372, "beta": 109.26}, "sites": [["Na", "4g", 0, 0.165, 0], ["Ba", "2c", 0, 0, 0.5], ["Ba", "4h", 0, 0.3258, 0.5], ["Pa", "2b", 0, 0.5, 0], ["S", "4i", 0.2696, 0, 0.2299], ["S", "8j", 0.2298, 0.345, 0.2222]], "relaxed_in": "r²SCAN+rVV10", "starting_structure": "a calculated one from the Alexandria database"}, "values": {"electron_mass_mₑ": 0.75, "electron_masses_by_direction_mₑ": {"at 4° from a": 0.58, "along b": 0.85, "at 4° from the normal to the ab plane": 0.89}, "electron_density_of_states_mass_mₑ": 1.1, "effective_density_of_conduction_states_at_300_K_per_cm3": 2.8e+19, "conduction_bottom_at": "zone-boundary point k = (0.5, 0.5, −0.5)", "distance_to_the_next_conduction_band_of_its_spin_eV": 0.26, "distance_to_the_conduction_bottom_of_the_other_spin_eV": 0.09, "hole_mass_mₑ": "over 50", "hole_masses_by_direction_mₑ": {"along [101]": "over 50", "along [10−1]": "over 50", "along b": "over 50"}, "hole_density_of_states_mass_mₑ": 14, "effective_density_of_valence_states_at_300_K_per_cm3": 1.3e+21, "valence_top_at": "Γ", "distance_to_the_next_valence_band_of_its_spin_eV": 2.09, "distance_to_the_valence_top_of_the_other_spin_eV": 2.15}, "ground_state": {"method": "r²SCAN+rVV10", "program": "dft", "energy_above_hull_meV_per_atom": 50, "magnetic_order": "ferromagnetic", "kind_of_order_is_decided_in_this_method": false}, "notes_on_the_results": {"notes": ["Holes, whose edge lies at Γ: 86 mₑ along [101], 100 along [10−1] and 140 along b, with a harmonic mean of 110. Their density-of-states mass, that of one band with both spins which would hold as many carriers as all their valleys do, is 13.6 mₑ. At the edge's own wavevector, the next band of its spin lies 2.26 eV lower. Among the states within 0.1 eV of the edge, that vertical distance falls to about 2.09 eV. The other spin's edge lies about 2.15 eV lower.", "HSE06 puts the conduction bottom at zone-boundary point k = (0, 1, 0), so the electrons' masses may differ from these.", "HSE06 puts the valence top at zone-boundary point k = (0, 1, 0), so the holes' masses may differ from these.", "The gap of these bands, 0.52 eV, is well under HSE06's, 1.90, so their edges may be other states than the real ones, or have other shapes.", "The remaining notes are on the crystal's structure and ground state.", "The ground state's moments on protactinium are the spins alone, without the orbital moments that spin–orbit coupling brings. The real moments on protactinium, and their order, may be quite different, or they may vanish.", "The magnetic order is undecided, since the lowest states are too close to rank with confidence. The spins lie 7.4 Å or more apart and hardly couple, so they would be paramagnetic at all but the lowest temperatures.", "The gap depends on the order: in r²SCAN+rVV10 and on the same k-points, another state, with opposed spins and no net moment, has a gap that is 0.06 eV wider."]}, "run_times": {"this_property": ["r²SCAN+rVV10 single point with band energies, 5 runs (12 atoms, 180 k-points, spin-polarised): from 41 s (bands at 279 k-points) to 58 s (bands at 55 k-points) on 16 vCPUs (Intel Xeon), summing to 4.2 min.", "BoltzTraP2, band interpolation and Boltzmann transport (12 atoms, 6 bands, 551 irreducible k-points): 4 s on 4 vCPUs (AMD EPYC).", "Together these used 67 vCPU-minutes."]}}